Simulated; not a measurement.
{"formula": "Mn2TiS4", "space_group": "C2/m", "property": "refractive index and optical absorption", "method": {"name": "r²SCAN by independent particles, moved to HSE06's gap, without excitons, local fields, phonons or spin–orbit coupling", "program": "dft", "known_error": "We have no test on magnets, and in our tests on 54 other crystals with direct gaps over 1.2 eV, it missed the refractive index measured below the gap by 3% on average."}, "notes": ["HSE06 can hold up moments and open a false gap in a compound that is really a metal, as many with one d electron or a mixed valence are.", "The onsets share the error of HSE06's gap. In our tests on 44 magnetic insulators of 3d metals, HSE06 missed the measured gap, mostly an edge of absorption, by 0.7 eV on average, and was usually too wide.", "Coordinates of k are in the reciprocal axes of the conventional cell.", "The remaining notes are on the crystal's structure and ground state.", "r²SCAN can choose the wrong magnetic order, or give one to a crystal that really has none."], "caution": "Some of these results are doubtful; see the notes after them.", "structure": {"cell": {"a": 12.641, "b": 3.553, "c": 6.261, "beta": 116.52}, "sites": [["Mn", "4i", 0.2742, 0, 0.3056], ["Ti", "2a", 0, 0, 0], ["S", "4i", 0.1132, 0, 0.4263], ["S", "4i", 0.3694, 0, 0.0261]], "relaxed_in": "r²SCAN", "starting_structure": "a calculated one from the Open Quantum Materials Database"}, "values": {"refractive_index_at_long_wavelengths": 4.25, "electronic_permittivity": 18.0, "refractive_index_at_589_nm": 2.61, "refractive_index_at_589_nm_by_polarisation": {"at 45° from a": 2.46, "at 18° from c": 2.28, "along b": 3.2}, "birefringence_at_long_wavelengths": 0.371, "birefringence_at_589_nm": 0.919, "abbe_number": null, "onset_of_direct_absorption_at_1_per_μm_eV": 0.73, "onset_above_band_gap_eV": 0.05, "onset_of_direct_absorption_at_10_per_μm_eV": 0.82, "direct_absorption_at_589_nm_per_μm": 56, "efficiency_of_an_ideal_solar_cell_0.5_μm_thick_by_direct_absorption_percent": 22.1}, "ground_state": {"method": "r²SCAN", "program": "dft", "energy_above_hull_meV_per_atom": 64, "magnetic_order": "antiferromagnetic"}, "notes_on_the_results": {"notes": ["Every transition is moved up by 0.44 eV, which makes the least direct gap 0.73 eV, as in HSE06. The band gap in HSE06 is 0.69 eV, and without phonons nothing is absorbed between the two.", "The transition across r²SCAN's least direct gap, at the zone-boundary point k = (0, 0, 0.5), is weak: its Kane energy 2|p|²/m is 0.26 eV, as a mean over polarisations. No transition at that point up to 3.0 eV higher has a mean Kane energy of 1 eV. But absorption is strong just above that gap, so the transition across the least direct gap doesn't describe the edge.", "The polarisations' onsets lie close together: their spread, from where one reaches 1 per μm to where all do, is 0.05 eV.", "Up to 8 eV, the mean ε₂, smoothed by 0.1 eV, has peaks of 15 at 0.9 eV, 18 at 1.9 eV and 8.6 at 3.3 eV.", "Light of 589 nm lies above the direct gap, so the index there is the real part of a complex one, which we haven't tested and which can change fast with the wavelength. The mean index doesn't rise from 656 nm to 486, where it is 3.93 and 2.11, so it has no Abbe number.", "Sunlight (AM1.5G) offers 61.0 mA/cm² above the band gap of 0.69 eV, of which a film 500 nm thick on a mirror, with no reflection at its front, absorbs 58.4. With only the radiative loss of a perfect absorber with that gap, a film's efficiency would be 22.1%. That is as uncertain as the absorption near the edge.", "The shift exceeds the gap that it corrects, so the strength of the absorption near the edge is uncertain. Where that absorption is strong, the index is uncertain too, even at long wavelengths. In a magnet one shift for all transitions is crude, and those within an ion's own shell, which colour many such crystals, are missing.", "The remaining notes are on the crystal's structure and ground state.", "Calculated moments can open a gap as narrow as this crystal's in one that is really a metal, as r²SCAN's do in TaSe₂, though a real gap may also be wider."]}, "run_times": {"this_property": ["HSE06 single point with band energies, 2 runs (7 atoms, 72 k-points, spin-polarised): 29 s (bands at 6 k-points) and 31 s (bands at 5 k-points) on 16 vCPUs (AMD EPYC).", "PBEsol+U single point (7 atoms, 30 k-points, spin-polarised): 7 s on 4 vCPUs (AMD EPYC).", "HSE06 single point (7 atoms, 72 k-points, spin-polarised): 20 s on 16 vCPUs (AMD EPYC).", "r²SCAN single point with independent-particle optics (7 atoms, 768 k-points, 384-point k-mesh for the optics, 74 bands, k·p interpolation between the k-points, spin-polarised): 51 s on 16 vCPUs (AMD EPYC).", "r²SCAN single point with independent-particle optics (7 atoms, 768 k-points, 1 k-point for the optics, 25 empty bands, spin-polarised): 77 s on 16 vCPUs (AMD EPYC).", "Together these used 56 vCPU-minutes."]}}